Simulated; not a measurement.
{"formula": "Cd2SnGeP4", "space_group": "I-4", "property": "Seebeck coefficient against doping and temperature", "of": {"carriers": "holes"}, "method": {"name": "Boltzmann equation at a constant relaxation time, on HSE06's bands with spin–orbit coupling, as our own script fitted them to its levels and r²SCAN's", "program": "The DFT code and BoltzTraP2 26.3.1"}, "notes": ["BoltzTraP2 interpolated the bands from 278 k-points that symmetry leaves distinct, and misses further points near the edges by about 2 meV.", "Each mass is that of one parabolic band with as many holes and the same conductivity or Seebeck coefficient.", "The values without an axis are for grains of all orientations side by side.", "While one sign of carrier conducts, the coefficient depends on how the relaxation time changes with energy, and not on its length. The second set of values has scattering in proportion to the density of states, which in doped crystals missed measurements by more, nearly always falling short, and sometimes had the wrong sign.", "Doping only moves the Fermi level in the static crystal's bands, which is crude at 10²¹ per cm³. Phonon drag and polarons are left out, and whether the crystal can be so doped or so heated isn't calculated."], "caution": "Some of these results are doubtful; see the notes after them.", "values": {"net_doping_per_cm3": [1e+18, 1e+19, 1e+20, 1e+21], "seebeck_coefficient_microvolt_per_K": {"300 K": [443, 265, 133, 49], "600 K": [597, 402, 224, 91], "900 K": [673, 476, 286, 126]}, "seebeck_coefficient_with_scattering_by_density_of_states_microvolt_per_K": {"300 K": [306, 134, 56, 21], "600 K": [459, 268, 119, 38], "900 K": [548, 354, 177, 57]}, "seebeck_coefficient_by_axis_microvolt_per_K": {"a": {"300 K": [469, 284, 134, 49], "600 K": [604, 408, 225, 92], "900 K": [675, 478, 287, 126]}, "c": {"300 K": [409, 238, 131, 48], "600 K": [586, 393, 223, 91], "900 K": [670, 473, 284, 125]}}, "conductivity_over_relaxation_time_1e18_per_ohm_m_s": {"300 K": [0.064, 0.61, 5.5, 45], "600 K": [0.054, 0.54, 5.1, 44], "900 K": [0.048, 0.48, 4.7, 41]}, "conductivity_over_relaxation_time_by_axis_1e18_per_ohm_m_s": {"a": {"300 K": [0.054, 0.54, 5.4, 44], "600 K": [0.051, 0.51, 5.0, 42], "900 K": [0.047, 0.47, 4.6, 40]}, "c": {"300 K": [0.084, 0.74, 5.7, 48], "600 K": [0.059, 0.59, 5.4, 46], "900 K": [0.051, 0.51, 5.0, 43]}}, "undoped_seebeck_coefficient_microvolt_per_K": {"900 K": -481}, "undoped_seebeck_coefficient_with_scattering_by_density_of_states_microvolt_per_K": {"900 K": -794}, "undoped_seebeck_coefficient_by_axis_microvolt_per_K": {"a": {"900 K": -488}, "c": {"900 K": -468}}, "undoped_conductivity_over_relaxation_time_1e18_per_ohm_m_s": {"900 K": 0.00058}, "undoped_conductivity_over_relaxation_time_by_axis_1e18_per_ohm_m_s": {"a": {"900 K": 0.00057}, "c": {"900 K": 0.0006}}, "undoped_carriers_of_each_sign_per_cm3": {"900 K": 2300000000000000.0}, "fermi_level_below_the_valence_band_top_eV": {"300 K": [-0.05, 0.01, 0.1, 0.3], "600 K": [-0.19, -0.07, 0.06, 0.28], "900 K": [-0.37, -0.19, 0.0, 0.26]}, "conductivity_mass_in_electron_masses": {"300 K": [0.44, 0.46, 0.51, 0.62], "600 K": [0.52, 0.52, 0.55, 0.65], "900 K": [0.58, 0.58, 0.6, 0.69]}, "seebeck_mass_in_electron_masses": {"300 K": [0.67, 0.77, 1.1, 1.6], "600 K": [1.1, 1.1, 1.3, 1.6], "900 K": [1.3, 1.4, 1.4, 1.6]}, "highest_power_factor_over_relaxation_time_1e10_W_per_m_K2_s": {"300 K": 12, "600 K": 37, "900 K": 65}, "doping_at_that_power_factor_per_cm3": {"300 K": 5e+20, "600 K": 7e+20, "900 K": 8e+20}, "seebeck_coefficient_at_that_power_factor_microvolt_per_K": {"300 K": 66, "600 K": 110, "900 K": 140}, "with_a_coefficient_of_at_least_100_microvolt_per_K": {"highest_power_factor_over_relaxation_time_1e10_W_per_m_K2_s": {"300 K": 11}, "doping_at_that_power_factor_per_cm3": {"300 K": 2e+20}, "seebeck_coefficient_at_that_power_factor_microvolt_per_K": {"300 K": 101}}, "gap_of_these_bands_eV": 1.44}, "structure": {"cell": {"a": 5.845, "c": 11.227}, "sites": [["Cd", "2a", 0, 0, 0], ["Cd", "2c", 0, 0.5, 0.25], ["Sn", "2b", 0, 0, 0.5], ["Ge", "2d", 0, 0.5, 0.75], ["P", "8g", 0.2293, 0.2649, 0.6309]], "relaxed_in": "r²SCAN", "starting_structure": "a calculated one from the Open Quantum Materials Database"}, "ground_state": {"method": "r²SCAN", "program": "dft", "energy_above_hull_meV_per_atom": 4, "magnetic_order": "none"}, "notes_on_the_results": {"notes": ["The bands are r²SCAN's, corrected by a fit to HSE06's own levels at 53 k-points. Near the edges the fit misses a point that is left out of it by about 3 meV, on average.", "The bands have a gap of 1.44 eV, against a gap of 1.01 eV in r²SCAN with spin–orbit coupling.", "Within 0.3 eV of their top, the valence bands have maxima at Γ (one valley), at Γ (one valley, 0.12 eV lower) and at Γ (one valley, 0.19 eV lower).", "The undoped values hang on the gap, and the coefficient above all on the assumption that electrons and holes have the same relaxation time. At 900 K they hold only for a perfect crystal, since a real one's defects can outnumber so few carriers. At 900 K the coefficient can be tens of μV/K off, since the sums count no state over 18 kT from the Fermi level. At 300 and 600 K the gap is too wide for the sums to give them.", "The highest power factor is sought among the dopings of 10¹⁷ to 10²¹ per cm³ that give the coefficient the carriers' own sign, and leave the Fermi level within 0.5 eV of the gap. At 300 K its coefficient is under 100 μV/K in size, so the carriers' own conduction of heat would leave a poor thermoelectric.", "The remaining notes are on the crystal's structure and ground state.", "At its size, the gap in r²SCAN is typically 20 to 40% too narrow, by our tests, and can be under half the real one."], "on_the_method": {"known_error": "In our only tests with gaps over 1 eV in r²SCAN, on three oxides and TiCoSb, whose gaps reach 2.2 eV, it fell short of all 14 measured coefficients, typically by a third."}}, "run_times": {"this_property": ["r²SCAN+SOC single point with band energies, 5 runs (8 atoms, 4×4×4 k-mesh): from 9 s (bands at 13 k-points) to 35 s (bands at 139 k-points) on 16 vCPUs (AMD EPYC), summing to 1.8 min.", "r²SCAN+SOC single point with band energies (8 atoms, 4×4×4 k-mesh, bands at 5 k-points): 24 s on 4 vCPUs (AMD EPYC).", "Gaussian-process model of a hybrid's correction to the bands, 3 runs: 2 s each on 4 vCPUs (AMD EPYC), summing to 6 s.", "HSE06+SOC single point with band energies, 2 runs (8 atoms, 16 k-points, light settings): 2.3 min (bands at 20 k-points) and 3.2 min (bands at 28 k-points) on 16 vCPUs (AMD EPYC).", "BoltzTraP2, band interpolation and Boltzmann transport (8 atoms, 16 bands, 278 irreducible k-points): 14 s on 4 vCPUs (AMD EPYC).", "BoltzTraP2, band interpolation and search for valleys (8 atoms, 16 bands, 278 irreducible k-points): 11 s on 4 vCPUs (AMD EPYC).", "Together these used 2.0 vCPU-hours."]}}